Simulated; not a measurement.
{"formula": "Co2NiPt3", "space_group": "Cmmm", "property": "magnetocrystalline anisotropy and orbital moments", "method": {"name": "r²SCAN with spin–orbit coupling, in the projected form, by second variation, summed by tetrahedra", "program": "dft", "known_error": "On 20 ferromagnetic metals in our tests, given their measured structures and orders, it had the measured easy direction for 16 and the anisotropy constant within a factor of two for 10, but another order can reverse its sign. r²SCAN has no unique form for spins that can tilt. On 60 random magnets with small cells, in the DFT code but with smearing, older PAW data and coarser k-meshes, the spin–orbit part in its multicollinear form, which we trust less, differed from the projected form's by a median of 21%, and had the other sign for 6. In the projected form, second variation came within 10% of self-consistent runs for 56 of the 58 of those that had both."}, "notes": ["The anisotropy field is 2K/M, the magnetic hardness is √(K/μ₀M²), and the bound on the energy product is for a coercivity as large as that field.", "With so heavy an element, second variation can be a third off a self-consistent result.", "The anisotropy is for 0 K, and includes the dipolar energy. We haven't tested the orbital moments against measurements.", "An element's sites are numbered as they come in the structure.", "The remaining notes are on the crystal's structure and ground state.", "r²SCAN puts the magnetic metals Cr, Fe and Co too low in energy beside many of their compounds, so one that has been made can seem unstable, most of all where that element is among its competing phases.", "r²SCAN can give a metal moments that are too large, or that the real one lacks, and can choose the wrong order."], "values": {"anisotropy_constant_MJ_per_m3": 1.94, "anisotropy_energy_meV_per_magnetic_atom": 0.32, "easy_axis": "c", "hard_axis": "b", "direction_is_clear_of_the_k_point_error": true, "anisotropy_field_T": 5.3, "magnetic_hardness_parameter": 1.71, "bound_on_the_energy_product_kJ_per_m3": 165, "spin_magnetisation_T": 0.91, "orbital_moments_μB": {"spins along c": {"Co1": 0.127, "Co2": 0.087, "Co3": 0.122, "Ni": 0.058, "Pt1": 0.086, "Pt2": 0.089}, "spins along a": {"Co1": 0.071, "Co2": 0.097, "Co3": 0.072, "Ni": 0.035, "Pt1": 0.097, "Pt2": 0.097}}}, "structure": {"cell": {"a": 3.806, "b": 11.413, "c": 7.337}, "sites": [["Co", "2a", 0, 0, 0], ["Co", "2d", 0, 0, 0.5], ["Co", "4i", 0, 0.3336, 0], ["Ni", "4j", 0, 0.3349, 0.5], ["Pt", "4l", 0, 0.5, 0.2499], ["Pt", "8n", 0, 0.167, 0.251]], "relaxed_in": "r²SCAN", "starting_structure": "a calculated one from the Alexandria database"}, "ground_state": {"method": "r²SCAN", "program": "dft", "energy_above_hull_meV_per_atom": 1, "magnetic_order": "ferromagnetic"}, "notes_on_the_results": {"notes": ["Spin–orbit coupling is added to the collinear state by second variation. In r²SCAN the spin moments within atomic spheres are Co1 2.21, Co2 2.23, Co3 2.20, Ni 0.99, Pt1 0.39, Pt2 0.39 μB. The magnetic atoms are taken to be those of Co1, Co2, Co3 and Ni.", "The easiest direction is c. Spins along a cost 0.321 meV per magnetic atom more, and along b, the hardest, 0.523. The barrier between the first two is K = 1.94 MJ/m³, to within about 0.15 from the k-points and how they are summed.", "In meV per magnetic atom, the energy along a less that along c is made of +0.375 from spin–orbit coupling in second variation with smearing, −0.041 from removing the smearing and −0.013 from the dipolar fields between the atoms (without a sample's shape). Half the change in each element's spin–orbit energy is Co +0.046, Ni +0.098, Pt +0.241. That splits what two elements cause together equally between them, and would add up to the first part if second order were exact.", "Orbital moments are means over a site's atoms, projected on orthogonalised (Löwdin) atomic orbitals, in second variation, and positive where parallel to the atom's spin.", "The dipolar part is summed over the spin density of the run without spin–orbit coupling. It leaves out each atom's field on itself, taking an atom to be all the points that lie nearest to it. With touching spheres as the atoms, it would be −0.012 meV per magnetic atom, in place of −0.013.", "In its projected form, r²SCAN sees the spin density only along the direction that is being tested, so a tilt of the spins away from that direction has no exchange field.", "The finest k-mesh has 8,100 points. The directions' energies are summed on it by tetrahedra, which have no smearing but converge more slowly with the k-mesh. The density, the spin and orbital moments and the elements' shares have a Gaussian smearing of 0.1 eV. The PAW data and the cutoff, of 627 eV, are the defaults of the DFT code."]}, "run_times": {"this_property": ["r²SCAN single point (12 atoms, 300 k-points, spin-polarised): 74 s on 8 vCPUs (Intel Xeon).", "NumPy and SciPy, dipolar sum over the spin density: 9 s on 8 vCPUs (Intel Xeon).", "r²SCAN single point with force-theorem magnetic anisotropy, continued from the converged state, 2 runs (12 atoms, 300 k-points, spin-polarised): 9.6 min (2,400-point k-mesh for the non-self-consistent bands) and 24 min (8,100-point k-mesh for the non-self-consistent bands) on 8 vCPUs (Intel Xeon).", "Together these used 4.7 vCPU-hours."]}}